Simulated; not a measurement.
{"formula": "Cs6AuH5", "space_group": "C2/m", "property": "electric field gradients and quadrupole couplings", "method": {"name": "r²SCAN+rVV10", "program": "dft", "known_error": "These runs use's own PAW data, which differ from the ground state's."}, "notes": ["The gradients are for atoms at rest. Vzz is the tensor's principal value of largest size. A coupling is the size of eQVzz/h, for the isotope's tabulated quadrupole moment Q (Stone, IAEA, INDC(NDS)-0833, 2021). A site's number counts its element's sites in the structure's order.", "Spin–orbit coupling is left out, which can move the gradients at and beside Au. In our tests it moved some heavy elements' by next to nothing, and Bi's in Bi₂Se₃ by over half.", "Our tests had no ²H.", "The remaining notes are on the crystal's structure and ground state.", "The gap in r²SCAN+rVV10 is typically 20 to 30% too narrow, by our tests."], "values": {"sites": {"Cs1": {"Vzz_1e21_V_per_m2": 2.59, "asymmetry": 0.33, "isotope": "133Cs", "quadrupole_coupling_size_MHz": 0.215, "highest_NQR_line_MHz": 0.045}, "Cs2": {"Vzz_1e21_V_per_m2": -2.03, "asymmetry": 0.39, "isotope": "133Cs", "quadrupole_coupling_size_MHz": 0.168, "highest_NQR_line_MHz": 0.035}, "Au": {"Vzz_1e21_V_per_m2": -0.66, "asymmetry": 0.66, "Vzz_axis": "at 72° to its shortest bond (to Cs)", "isotope": "197Au", "quadrupole_coupling_size_MHz": 8.7, "highest_NQR_line_MHz": 4.65}, "H1": {"Vzz_1e21_V_per_m2": 0.053, "asymmetry": 0.53, "isotope": "2H", "quadrupole_coupling_size_MHz": 0.0037, "highest_NQR_line_MHz": 0.0033}, "H2": {"Vzz_1e21_V_per_m2": 0.015, "asymmetry": 0.72, "isotope": "2H", "quadrupole_coupling_size_MHz": 0.001, "highest_NQR_line_MHz": 0.001}, "H3": {"Vzz_1e21_V_per_m2": -0.034, "asymmetry": 0.1, "isotope": "2H", "quadrupole_coupling_size_MHz": 0.0023, "highest_NQR_line_MHz": 0.0018}}}, "structure": {"cell": {"a": 7.932, "b": 13.709, "c": 7.894, "beta": 109.65}, "sites": [["Cs", "4i", 0.267, 0, 0.7304], ["Cs", "8j", 0.2308, 0.3199, 0.7411], ["Au", "2a", 0, 0, 0], ["H", "2d", 0, 0.5, 0.5], ["H", "4g", 0, 0.3316, 0], ["H", "4h", 0, 0.1622, 0.5]], "relaxed_in": "r²SCAN+rVV10", "starting_structure": "a calculated one from the Alexandria database"}, "ground_state": {"method": "r²SCAN+rVV10", "program": "dft", "energy_above_hull_meV_per_atom": 37, "magnetic_order": "none"}, "notes_on_the_results": {"notes": ["By Löwdin's projections in the DFT code, Au's d orbitals hold 9.80 electrons, and dxy + dx²−y² − (dxz + dyz)/2 − dz² is 0.00, with z along the axis of Vzz. These counts move charge from anions to cations, so they compare only between sites with like neighbours, and to about 0.03 electron. A positive imbalance makes Vzz more positive, but uneven p orbitals, which aren't counted, often outweigh it.", "The gradient at Au is less sure than the known error says. Those of linear gold(I) were 11 to 38% too small, and those of square-planar gold(III) up to 1.9 mm/s off, most of all where the measured one is near zero."]}, "run_times": {"this_property": ["r²SCAN+rVV10 single point with electric field gradients (12 atoms, 96 k-points): 53 s on 4 vCPUs (Intel Xeon).", "r²SCAN+rVV10 single point (12 atoms, 96 k-points): 13 s on 16 vCPUs (Intel Xeon).", "Together these used 7.0 vCPU-minutes."]}}